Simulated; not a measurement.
{"material": "amorphous Si₆₂N₃₈ at 2.821 g/cm³", "nominal_atomic_percent": {"N": 38.0, "Si": 62.0}, "how_its_cells_were_made": "Learned potentials (NEPs) cooled 6 melts of about 100 atoms (starting temperature 3100 to 3500 K) at 5.4 to 25 K/ps, at the stated density. Of several coolings of each, the amorphous one of lowest energy was annealed by the learned potential PET-MAD. The amorphous ones were 6 from NEP89. VASP, in r²SCAN+rVV10 without spin, then relaxed each glass's atoms at 0 K. Springs hindered gas molecules from forming while it was hot. The density is an input. So fast a quench leaves far more dangling bonds than a real film has, and the composition may really crystallise or unmix.", "cell": "Number 3 of 6. One cell's values scatter about the glass's.", "atoms_in_the_cell": {"N": 38, "Si": 62}, "structure": {"method": "A learned potential's quench, last relaxed in r²SCAN+rVV10 by our DFT code.", "cubic_cell_side_angstrom": 11.02, "positions_angstrom": {"N": [[0.37, 6.57, 1.07], [7.24, 3.69, 2.33], [10.32, 6.53, 9.74], [7.8, 1.57, 8.27], [8.53, 10.63, 0.02], [10.04, 9.26, 5.56], [10.24, 0.18, 7.72], [8.92, 8.02, 0.96], [5.95, 0.1, 4.06], [10.84, 1.1, 10.54], [8.78, 5.08, 0.51], [10.66, 10.18, 1.89], [6.0, 0.64, 10.07], [2.76, 3.61, 4.67], [0.52, 2.68, 8.17], [4.02, 9.36, 5.36], [9.86, 2.78, 1.76], [3.23, 0.92, 4.98], [8.43, 9.96, 3.32], [0.29, 4.05, 10.89], [7.96, 2.55, 10.76], [5.14, 3.0, 0.48], [1.61, 10.4, 6.67], [7.98, 7.49, 4.87], [4.99, 2.2, 8.08], [9.5, 2.6, 6.33], [6.54, 9.42, 1.54], [1.61, 9.92, 3.9], [9.39, 4.01, 8.91], [5.85, 10.95, 6.99], [10.92, 9.16, 10.53], [6.83, 1.07, 1.7], [6.44, 2.38, 5.81], [10.17, 7.58, 3.34], [4.76, 2.48, 3.18], [10.48, 0.68, 4.3], [0.07, 8.49, 7.96], [8.2, 0.3, 5.77]], "Si": [[5.23, 6.23, 4.82], [2.26, 8.59, 2.96], [7.92, 3.11, 9.12], [5.97, 2.59, 1.99], [2.89, 7.7, 10.08], [8.44, 3.49, 1.1], [8.11, 4.26, 3.77], [10.11, 7.08, 8.09], [3.86, 6.33, 7.63], [0.13, 6.2, 2.77], [0.14, 2.49, 0.61], [1.79, 1.72, 2.02], [7.4, 0.94, 0.06], [10.87, 5.8, 6.33], [7.34, 6.37, 3.68], [10.84, 2.26, 4.92], [6.69, 7.62, 6.06], [9.95, 4.92, 10.25], [4.51, 8.42, 8.6], [5.28, 3.32, 6.79], [6.16, 0.96, 8.36], [1.43, 5.29, 0.33], [5.88, 6.55, 0.39], [3.53, 0.26, 1.47], [6.95, 10.67, 2.69], [2.17, 6.49, 3.77], [7.84, 3.44, 5.87], [2.19, 10.81, 8.34], [10.47, 7.6, 0.05], [4.4, 0.85, 3.64], [10.28, 10.61, 0.22], [7.73, 6.89, 7.97], [8.94, 1.05, 7.11], [2.93, 5.24, 9.48], [4.31, 8.22, 4.03], [2.59, 10.34, 5.27], [9.25, 10.56, 4.71], [3.2, 3.29, 3.06], [3.16, 9.08, 0.92], [1.13, 8.94, 9.3], [9.55, 8.93, 2.44], [9.69, 7.62, 5.03], [11.0, 9.81, 6.89], [6.92, 4.69, 7.71], [0.31, 1.08, 8.83], [3.47, 1.73, 8.81], [3.12, 5.26, 1.93], [6.55, 0.68, 5.58], [0.57, 0.05, 3.09], [5.19, 8.35, 1.79], [6.5, 7.89, 9.64], [2.22, 2.27, 5.59], [7.94, 6.41, 1.32], [3.64, 4.65, 5.77], [10.35, 3.71, 7.5], [2.14, 3.26, 7.82], [7.63, 9.16, 0.21], [4.59, 1.45, 10.82], [5.2, 9.39, 6.64], [2.05, 6.48, 6.1], [10.31, 3.85, 3.15], [4.58, 4.65, 0.15]]}}, "density": {"method": "It's an input.", "g_per_cm3": 2.82}, "pressure": {"method": "The static pressure at that density, in r²SCAN+rVV10 by our DFT code.", "known_error": "It was within 1.5 GPa of VASP's in 19 films. It depends on the quench, and isn't a prediction of a deposited film's stress.", "gpa": 1.8}, "thermal_conductivity": {"method": "Calculated by the harmonic theory of Allen and Feldman, in r²SCAN+rVV10 without spin, by our plane-wave PAW DFT code. That relaxed the cell's atoms again at its volume, to 0.003 eV/Å, and found its force constants by perturbation theory, at 500 eV and the k-point (¼, ¼, ¼). They were interpolated to 4×4×4 wavevectors, with the long-ranged forces of the Born charges. A mode's diffusivity sums its couplings to the others by the heat flux, and we gave that sum's delta function a Gaussian's standard deviation of 1.5 meV, which is four spacings of the lower half of the modes. The modes have Bose–Einstein statistics, and the structure is frozen at every temperature. Anharmonicity, the long free paths of sound waves, any electrons' heat and a film's interfaces are left out.", "known_error": "It failed its check, and can read far too low. For 17 films of silicon nitride, silicon and carbon at room temperature, it gave a median 0.7 of the measured value, and 0.4 to 1.0 for eight in ten. It told them apart no better than one constant does. Hydrogenated silicon came out at a third of the measured value, and a bulk diamond-like carbon at under a tenth. Three carbon films read 0.8 to 1.5 at room temperature, and 0.4 to 0.9 at 100 K.", "cautions": ["Some of these results are doubtful; see the notes after them."], "at_300_k_w_per_m_k": 0.978, "along_x_y_and_z_at_300_k_w_per_m_k": [0.904, 0.957, 1.07], "by_temperature_w_per_m_k": {"100 K": 0.446, "150 K": 0.663, "200 K": 0.81, "250 K": 0.909, "300 K": 0.978, "400 K": 1.06, "500 K": 1.11, "600 K": 1.14}, "notes_on_the_results": {"cautions": ["In this cell, halving or doubling the Gaussian changes the value at 100 K by 17%."]}}, "dielectric_response": {"method": "Perturbation theory in r²SCAN+rVV10 by our DFT code, on a shifted 2×2×2 mesh, with the ions' part from the harmonic modes at Γ. One soft mode can dominate that part in a cell.", "known_error": "These weren't checked against measurements, and defect levels in a quenched cell's gap can inflate them. In 16 cells the electronic constant was a median 7% above that of a method in VASP, and the static one 11%.", "electronic_dielectric_constant": 10.6, "static_dielectric_constant": 17.5, "mean_born_charges_e": {"N": -3.14, "Si": 1.93}}, "run_times": ["r²SCAN+rVV10 relaxation, perturbation theory with a field and Allen–Feldman sums in our DFT code (100 atoms): 686 s on 16 vCPUs (AMD EPYC)."]}